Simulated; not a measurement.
{"formula": "KGdP2O7·2H2O", "space_group": "P2_1/c", "property": "effective masses", "method": {"name": "r²SCAN without spin–orbit coupling or phonons, as the bare bands' conductivity masses, averaged over each edge's carriers at 300 K", "program": "The DFT code and BoltzTraP2 26.3.1"}, "notes": ["A carrier's mass is the harmonic mean over directions.", "The distance to the next band is the least at one k-point, among the states within 0.1 eV of the edge.", "A density-of-states mass is that of one band with both spins which would hold as many carriers.", "Spin–orbit coupling on its heavy atoms can change the masses markedly.", "The moments are held in their order, which a real crystal may have lost at 300 K. Another order, even of nearly the same energy, can halve or double a heavy mass.", "Values are capped at 50 mₑ. A heavier mass is only rough, and the interpolation's noise can make it far too light.", "Coordinates of k are in the reciprocal axes of the conventional cell.", "The remaining notes are on the crystal's structure and ground state.", "The gap in r²SCAN is typically 20 to 30% too narrow, by our tests.", "r²SCAN can choose the wrong magnetic order, or give one to a crystal that really has none."], "caution": "Some of these results are doubtful; see the notes after them.", "values": {"electron_mass_mₑ": "over 50", "electron_masses_by_direction_mₑ": {"at 9° from [10−1]": "over 50", "along b": "over 50", "at 6° from [101]": "over 50"}, "electron_density_of_states_mass_mₑ": 39, "effective_density_of_conduction_states_at_300_K_per_cm3": 6.2e+21, "conduction_bottom_at": "zone-boundary point k = (0.5, 0, 0)", "distance_to_the_next_conduction_band_of_its_spin_eV": 0.0, "distance_to_the_conduction_bottom_of_the_other_spin_eV": 0.61, "hole_mass_mₑ": 31, "hole_masses_by_direction_mₑ": {"along c": 20, "along b": 28, "normal to the bc plane": "over 50"}, "hole_density_of_states_mass_mₑ": 11, "effective_density_of_valence_states_at_300_K_per_cm3": 9e+20, "valence_top_at": "zone-boundary point k = (0.5, 0, 0)", "distance_to_the_next_valence_band_of_its_spin_eV": 0.0, "distance_to_the_valence_top_of_the_other_spin_eV": 0.04}, "structure": {"cell": {"a": 7.76, "b": 10.51, "c": 10.229, "beta": 93.01}, "sites": [["K", "4e", 0.2514, 0.2213, 0.1512], ["Gd", "4e", 0.2518, 0.6187, 0.3316], ["H", "4e", 0.1566, 0.6052, 0.0423], ["H", "4e", 0.291, 0.0076, 0.5441], ["H", "4e", 0.4219, 0.0776, 0.368], ["H", "4e", 0.4629, 0.192, 0.4577], ["P", "4e", 0.0316, 0.654, 0.6236], ["P", "4e", 0.3921, 0.6045, 0.6668], ["O", "4e", 0.0414, 0.7357, 0.2187], ["O", "4e", 0.0609, 0.6958, 0.4842], ["O", "4e", 0.1306, 0.0758, 0.8652], ["O", "4e", 0.1912, 0.5587, 0.666], ["O", "4e", 0.2259, 0.5497, 0.0991], ["O", "4e", 0.3772, 0.1252, 0.441], ["O", "4e", 0.4147, 0.7123, 0.765], ["O", "4e", 0.4253, 0.6461, 0.528], ["O", "4e", 0.4894, 0.014, 0.2122]], "relaxed_in": "r²SCAN", "starting_structure": "a calculated one from the Materials Project"}, "ground_state": {"method": "r²SCAN", "program": "dft", "energy_above_hull_meV_per_atom": 21, "magnetic_order": "ferromagnetic", "kind_of_order_is_decided_in_this_method": false}, "notes_on_the_results": {"notes": ["Electrons, whose edge lies at the zone-boundary point k = (0.5, 0, 0): 2500 mₑ at 9° from [10−1], 2900 along b and 3100 at 6° from [101], with a harmonic mean of 2800. Their density-of-states mass, that of one band with both spins which would hold as many carriers as all their valleys do, is 39.2 mₑ. At the edge's own wavevector, the next band of its spin lies 0.01 eV higher. Among the states within 0.1 eV of the edge, that vertical distance falls to zero. The other spin's edge lies about 0.61 eV higher.", "Holes, whose edge lies at the zone-boundary point k = (0.5, 0, 0): 20.1 mₑ along c, 28.5 along b and 77 normal to the bc plane, with a harmonic mean of 30.7. Their density-of-states mass, that of one band with both spins which would hold as many carriers as all their valleys do, is 10.9 mₑ. At the edge's own wavevector, the next band of its spin lies 0.05 eV lower. Among the states within 0.1 eV of the edge, that vertical distance falls to zero. The other spin's edge lies about 0.04 eV lower.", "HSE06 puts the conduction bottom at Γ, so the electrons' masses may differ from these.", "HSE06 puts the valence top at Γ, so the holes' masses may differ from these.", "The conduction bottom is probably gadolinium's empty 4f level, as it chiefly was in 161 of the 162 similar crystals with such heavy electrons whose edges we analysed. The electrons' masses then depend strongly on where that level falls, and in one repeat a second code's was nearly three times as heavy.", "The remaining notes are on the crystal's structure and ground state.", "Learned potentials relaxed some other structures of this formula and put them higher, and DFT didn't calculate them, so one may still be lower.", "The magnetic order is undecided, since the lowest states are too close to rank with confidence."], "on_the_method": {"known_error": "We have no test on magnets or on bands as narrow as its electrons' and holes', whose masses depend strongly on the functional, and whose real carriers often hop as small polarons."}}, "run_times": {"this_property": ["r²SCAN single point with band energies, 7 runs (68 atoms, 54 k-points, spin-polarised): from 51 s (bands at 2 k-points) to 5.0 min (bands at 160 k-points) on 16 vCPUs (AMD EPYC), summing to 21 min.", "BoltzTraP2, band interpolation and Boltzmann transport (68 atoms, 44 bands, 93 irreducible k-points): 7 s on 4 vCPUs (AMD EPYC).", "Together these used 5.7 vCPU-hours."]}}